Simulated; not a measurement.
{"material": "amorphous SiO₂/largely crystalline HfO₂ with an oxide layer of 50% B and 50% Mo", "family": "dipole layers between amorphous silica and largely crystalline hafnia", "design": {"dopant": "Mo", "codopant": "B", "share": 50}, "added_cations_1e14_per_cm2": {"B": 3.63, "Mo": 3.63}, "method": "Learned potentials made this structure. NEP89 quenched the two films, and PET-MAD relaxed them, and then, with every mass set to 25 u, melted the middle of the stack at 5000 K, held it at 3200 K for 4.5 ps, cooled it to 1400 K in 9 ps and then to 100 K, and relaxed it. r²SCAN at 500 eV (PAW, Γ point, dipole correction) then relaxed it for up to 12 steps, towards 0.12 eV/Å. Atoms tagged 0 stayed where the potentials put them, and those tagged 2 moved as one body. The undoped stacks' and crystalline oxides' values were calculated beforehand in the DFT code, with the same PAW files. A threshold shift is the vacuum step of a blank, which is the same stack with a layer of HfO₂, less this stack's.", "check_against_measurements": "This method missed its check: for six elements, differences between mean shifts were 0.32 V off, where 0.25 was allowed and predicting no change gives 0.44. That supports a large change's direction, and not its size. The other quantities are unchecked. No measured shift was compared for B. No measured shift was compared for Mo.", "limits": "There is no silicon channel, gate metal or fixed charge, and the layer was put at the interface by hand. The potentials have no explicit long-range electrostatics. PET-MAD's energies favour large dipoles more than r²SCAN's do, so it probably exaggerates differences between layers. The slab's free faces can set its gap. The melt's height is fixed by an assumed volume for each oxide, which the added thickness mostly repeats.", "note": "This is one small glass. Its step scatters from glass to glass by 0.6 to 1.2 V, depending on the layer, so only the mean of many is a prediction. A state's shares are as the DFT code divides it among the atoms, and another division would give other shares.", "zero_of_the_shifts": "The blank only adds HfO₂ to HfO₂, which should shift nothing, yet its vacuum step lies 0.26 ± 0.05 V from that of the stack with no layer, for an unknown cause. So the zero of these shifts is unsure by about that much, and those from the blank were mostly more negative than the measured ones. This layer's mean shift is negative from the blank and positive from the stack with no layer, so the calculation doesn't show which way it moves a threshold.", "threshold_shift_of_all_cells_V": {"mean": -0.224, "standard_error": 0.072, "cells": 122, "mean_from_the_stack_with_no_layer": 0.048}, "r2SCAN": {"vacuum_step_hafnia_less_silica_eV": -0.973, "slab_gap_eV": 2.002, "highest_filled_state_shares": {"O": 0.96, "Si": 0.0, "Hf": 0.04, "B": 0.0, "Mo": 0.0}, "lowest_empty_state_shares": {"O": 0.39, "Si": 0.01, "Hf": 0.02, "B": 0.0, "Mo": 0.57}, "threshold_shift_V": -0.888, "largest_force_left_eV_per_angstrom": 0.1, "dopants": {"B": {"effective_coordination_number": 2.97, "oxygen_bond_angstrom": 1.369, "share_of_its_oxygens_on_Si": 0.42, "share_of_its_oxygens_on_Hf": 0.42}, "Mo": {"effective_coordination_number": 3.8, "oxygen_bond_angstrom": 1.771, "share_of_its_oxygens_on_Si": 0.12, "share_of_its_oxygens_on_Hf": 0.5}}, "Si_O_Si_bridges": 44, "oxygens_on_one_Si": 8, "O_O_bonds": 0}, "structure_from_the_learned_potentials": {"cell_angstrom": [10.5, 10.5, 30.0], "elements": "O O O O Si O Si O O O O O Si O O Si Si Si O Si Si O O O Si O Si O O Si O O O Si O O O O O Si Si O O Si O O O O O Si Si O O O O O O Si Si O Si O O O Si Si O O Si O O Si O Hf Hf O O O O O O O O O O O O Hf O O Hf Hf O O O Hf Hf O O Hf O Hf Hf O Hf Hf Hf Hf O O Hf O Hf O O O O O O O O O O Hf O O O O Hf Hf Hf Hf O O O O Hf O Hf O O Hf O O B O O O B O O O O Mo O O B O O Mo O O Mo O O O B Mo O O", "tags": "01001111001000010100011011110001001000001110110010001011111100011010110121211222221112211222122211121112112111222212111121112122211212222221211111111111111111111111111111", "positions_angstrom": [[7.958, 3.794, 7.814], [6.152, 8.489, 10.204], [5.118, 6.359, 5.514], [9.864, 5.05, 6.263], [2.813, 9.846, 9.707], [0.853, 2.941, 10.036], [3.305, 4.082, 11.212], [6.519, 10.102, 12.206], [9.252, 0.925, 7.965], [0.346, 1.408, 5.832], [4.804, 4.308, 11.704], [6.62, 9.999, 7.828], [1.799, 3.466, 8.776], [5.679, 4.941, 7.602], [5.818, 0.955, 5.655], [0.553, 9.128, 11.147], [1.825, 1.175, 6.51], [6.298, 8.561, 11.816], [1.164, 7.209, 6.721], [4.845, 2.131, 6.205], [5.746, 4.946, 5.97], [6.473, 3.679, 9.849], [6.43, 2.213, 11.913], [1.703, 10.051, 6.515], [1.568, 1.9, 11.095], [4.97, 7.982, 12.613], [8.081, 6.186, 11.87], [7.215, 4.848, 12.079], [5.318, 7.782, 7.843], [0.31, 5.913, 7.295], [3.46, 8.271, 6.169], [2.778, 2.696, 11.832], [8.858, 8.914, 8.994], [5.643, 9.071, 8.777], [2.193, 9.147, 11.089], [2.117, 8.838, 8.594], [7.311, 4.863, 5.505], [4.976, 3.59, 5.453], [1.847, 2.175, 7.798], [2.095, 8.552, 6.995], [9.341, 7.458, 9.539], [10.302, 9.202, 12.57], [7.856, 0.639, 10.166], [9.296, 1.217, 6.336], [1.436, 6.607, 18.637], [3.145, 3.997, 9.578], [4.357, 10.012, 9.095], [9.771, 6.56, 8.32], [8.273, 6.516, 10.299], [6.4, 3.652, 8.286], [5.002, 7.804, 6.243], [8.697, 2.614, 5.76], [0.092, 7.72, 10.52], [8.28, 0.032, 5.786], [10.431, 10.376, 10.243], [9.735, 1.551, 14.823], [2.54, 5.315, 11.955], [9.083, 0.002, 9.299], [7.353, 0.902, 11.698], [2.635, 7.134, 13.841], [6.719, 10.214, 6.19], [3.318, 1.574, 5.932], [5.481, 2.404, 7.716], [0.632, 1.502, 12.367], [9.821, 1.956, 13.27], [8.514, 4.124, 6.317], [2.378, 0.864, 10.093], [6.064, 8.851, 5.566], [6.262, 3.738, 11.422], [7.418, 7.566, 12.418], [1.253, 4.799, 8.027], [2.242, 5.538, 13.53], [6.365, 2.467, 22.723], [4.378, 9.454, 20.294], [7.829, 2.464, 24.116], [5.544, 6.716, 18.29], [1.132, 8.977, 17.294], [1.112, 5.967, 22.726], [1.112, 9.472, 22.723], [1.114, 2.47, 22.732], [9.087, 9.48, 22.525], [3.876, 7.721, 24.482], [7.464, 3.188, 19.37], [0.764, 7.531, 20.918], [7.782, 0.774, 17.817], [6.682, 4.212, 24.545], [3.839, 9.481, 22.526], [8.338, 4.126, 17.671], [7.069, 3.232, 16.362], [3.874, 4.219, 24.492], [5.252, 7.715, 23.016], [7.834, 5.964, 24.114], [10.452, 4.249, 20.865], [1.437, 7.72, 24.535], [9.09, 2.468, 22.533], [5.246, 0.717, 23.015], [3.51, 6.592, 18.034], [5.772, 7.278, 15.33], [4.743, 2.384, 15.007], [10.496, 0.72, 23.018], [3.348, 8.466, 18.875], [8.772, 0.204, 16.096], [1.283, 8.759, 19.41], [6.687, 7.715, 24.541], [1.337, 5.671, 20.406], [6.351, 1.429, 19.381], [7.834, 9.469, 24.112], [2.339, 1.785, 20.754], [10.063, 9.589, 19.317], [2.716, 3.901, 20.732], [2.584, 5.967, 24.112], [6.361, 9.466, 22.726], [2.583, 2.468, 24.12], [9.122, 4.219, 24.489], [3.266, 7.598, 16.2], [1.43, 0.717, 24.544], [9.277, 9.275, 14.747], [3.441, 5.845, 19.932], [0.47, 6.833, 15.769], [6.897, 0.565, 15.305], [9.121, 0.716, 24.49], [5.159, 7.707, 20.934], [7.724, 7.834, 20.216], [6.483, 6.373, 20.163], [6.679, 0.717, 24.541], [5.134, 1.69, 17.72], [3.872, 0.72, 24.488], [1.433, 4.221, 24.547], [10.499, 7.72, 23.013], [8.135, 9.524, 19.235], [7.216, 6.978, 16.969], [10.498, 4.217, 23.021], [6.009, 9.867, 19.213], [9.089, 5.97, 22.529], [9.126, 7.721, 24.482], [3.841, 5.965, 22.529], [2.583, 9.472, 24.11], [3.839, 2.472, 22.534], [5.246, 4.214, 23.02], [8.123, 8.703, 17.261], [6.363, 5.963, 22.73], [9.327, 2.51, 20.238], [5.172, 4.45, 20.781], [9.92, 3.221, 18.411], [2.765, 4.322, 15.921], [4.815, 0.992, 20.764], [2.168, 2.136, 18.784], [0.75, 5.037, 13.808], [10.322, 9.286, 13.914], [1.739, 3.377, 16.092], [9.578, 3.555, 13.033], [3.113, 4.75, 14.654], [2.621, 0.778, 16.436], [4.388, 7.889, 14.371], [8.04, 0.834, 20.378], [8.633, 1.109, 12.598], [3.853, 4.677, 20.538], [4.247, 9.519, 14.68], [3.339, 4.872, 17.01], [1.504, 8.147, 15.81], [1.117, 9.365, 14.492], [0.016, 0.887, 17.127], [1.514, 1.835, 17.12], [0.372, 1.324, 20.792], [7.763, 5.758, 18.666], [2.435, 10.293, 20.293], [10.072, 4.817, 13.166], [5.919, 1.877, 16.094], [9.454, 5.926, 12.665], [8.331, 5.6, 16.247]]}, "structure_after_r2SCAN": {"cell_angstrom": [10.5, 10.5, 30.0], "elements": "O O O O Si O Si O O O O O Si O O Si Si Si O Si Si O O O Si O Si O O Si O O O Si O O O O O Si Si O O Si O O O O O Si Si O O O O O O Si Si O Si O O O Si Si O O Si O O Si O Hf Hf O O O O O O O O O O O O Hf O O Hf Hf O O O Hf Hf O O Hf O Hf Hf O Hf Hf Hf Hf O O Hf O Hf O O O O O O O O O O Hf O O O O Hf Hf Hf Hf O O O O Hf O Hf O O Hf O O B O O O B O O O O Mo O O B O O Mo O O Mo O O O B Mo O O", "tags": "01001111001000010100011011110001001000001110110010001011111100011010110121211222221112211222122211121112112111222212111121112122211212222221211111111111111111111111111111", "positions_angstrom": [[7.958, 3.794, 7.814], [6.222, 8.538, 10.193], [5.118, 6.359, 5.514], [9.864, 5.05, 6.263], [2.822, 9.858, 9.705], [0.878, 2.941, 10.034], [3.38, 4.193, 11.16], [6.752, 10.077, 12.254], [9.252, 0.925, 7.965], [0.346, 1.408, 5.832], [4.887, 4.34, 11.654], [6.62, 9.999, 7.828], [1.799, 3.466, 8.776], [5.679, 4.941, 7.602], [5.818, 0.955, 5.655], [0.568, 9.15, 11.126], [1.825, 1.175, 6.51], [6.426, 8.568, 11.8], [1.164, 7.209, 6.721], [4.845, 2.131, 6.205], [5.746, 4.946, 5.97], [6.524, 3.648, 9.844], [6.437, 2.178, 11.901], [1.703, 10.051, 6.515], [1.668, 1.946, 11.082], [5.071, 8.035, 12.563], [8.175, 6.139, 11.876], [7.349, 4.769, 12.085], [5.318, 7.782, 7.843], [0.31, 5.913, 7.295], [3.46, 8.271, 6.169], [2.784, 2.855, 11.832], [8.858, 8.914, 8.994], [5.643, 9.071, 8.777], [2.206, 9.172, 11.082], [2.117, 8.838, 8.594], [7.311, 4.863, 5.505], [4.976, 3.59, 5.453], [1.847, 2.175, 7.798], [2.095, 8.552, 6.995], [9.356, 7.46, 9.541], [10.276, 9.236, 12.529], [7.933, 0.662, 10.191], [9.296, 1.217, 6.336], [1.937, 6.919, 18.448], [3.166, 4.012, 9.538], [4.357, 10.012, 9.095], [9.771, 6.56, 8.32], [8.321, 6.479, 10.3], [6.4, 3.652, 8.286], [5.002, 7.804, 6.243], [8.697, 2.614, 5.76], [0.114, 7.734, 10.508], [8.28, 0.032, 5.786], [10.489, 10.38, 10.181], [10.029, 1.611, 14.762], [2.714, 5.527, 11.824], [9.111, 0.0, 9.293], [7.464, 0.94, 11.728], [2.81, 7.39, 13.786], [6.719, 10.214, 6.19], [3.318, 1.574, 5.932], [5.481, 2.404, 7.716], [0.758, 1.445, 12.313], [10.024, 2.036, 13.226], [8.514, 4.124, 6.317], [2.475, 0.901, 10.105], [6.064, 8.851, 5.566], [6.329, 3.712, 11.419], [7.496, 7.519, 12.401], [1.253, 4.799, 8.027], [2.493, 5.803, 13.409], [6.902, 2.819, 22.532], [4.858, 9.787, 20.1], [8.366, 2.817, 23.924], [6.025, 7.044, 18.141], [1.479, 9.222, 17.094], [1.648, 6.32, 22.535], [1.649, 9.824, 22.532], [1.651, 2.823, 22.542], [9.624, 9.833, 22.334], [4.413, 8.073, 24.291], [7.976, 3.566, 19.231], [1.273, 7.889, 20.714], [8.299, 1.145, 17.802], [7.219, 4.565, 24.354], [4.376, 9.834, 22.335], [8.811, 4.486, 17.517], [7.656, 3.458, 16.185], [4.411, 4.571, 24.301], [5.789, 8.068, 22.825], [8.371, 6.316, 23.923], [10.959, 4.596, 20.684], [1.974, 8.072, 24.344], [9.627, 2.82, 22.342], [5.783, 1.07, 22.824], [3.998, 6.906, 17.855], [6.101, 7.675, 15.291], [5.278, 2.659, 14.89], [11.033, 1.073, 22.826], [3.846, 8.794, 18.669], [9.204, 0.377, 16.176], [1.769, 9.112, 19.2], [7.224, 8.068, 24.35], [1.834, 6.018, 20.22], [6.875, 1.801, 19.281], [8.371, 9.821, 23.921], [2.917, 2.128, 20.595], [10.566, 9.98, 19.198], [3.221, 4.267, 20.606], [3.121, 6.32, 23.921], [6.898, 9.819, 22.535], [3.12, 2.821, 23.929], [9.659, 4.572, 24.298], [3.55, 7.89, 16.052], [1.967, 1.07, 24.353], [9.5, 9.348, 14.81], [3.936, 6.196, 19.755], [0.743, 6.991, 15.721], [7.311, 0.713, 15.349], [9.658, 1.069, 24.299], [5.657, 8.046, 20.74], [8.249, 8.114, 20.228], [6.978, 6.682, 20.028], [7.216, 1.07, 24.35], [5.648, 2.061, 17.627], [4.409, 1.073, 24.297], [1.97, 4.574, 24.356], [11.036, 8.072, 22.822], [8.638, 9.831, 19.336], [7.669, 7.355, 16.854], [11.035, 4.569, 22.83], [6.553, 10.219, 19.147], [9.626, 6.322, 22.338], [9.663, 8.074, 24.291], [4.378, 6.317, 22.338], [3.12, 9.824, 23.919], [4.376, 2.825, 22.343], [5.783, 4.566, 22.829], [8.607, 9.042, 17.339], [6.9, 6.316, 22.539], [9.874, 2.857, 20.057], [5.674, 4.802, 20.606], [10.42, 3.627, 18.232], [3.269, 4.61, 15.73], [5.243, 1.352, 20.573], [2.729, 2.529, 18.644], [1.011, 5.286, 13.732], [10.436, 9.378, 13.862], [2.302, 3.618, 15.936], [9.947, 3.643, 13.031], [3.493, 5.028, 14.432], [3.162, 0.986, 16.414], [4.653, 8.167, 14.367], [8.53, 1.213, 20.33], [8.731, 1.331, 12.588], [4.347, 5.047, 20.393], [4.567, 9.819, 14.506], [3.886, 5.198, 16.775], [1.735, 8.326, 15.613], [1.284, 9.517, 14.292], [0.548, 1.232, 17.042], [2.07, 2.116, 17.006], [0.92, 1.698, 20.603], [8.27, 6.145, 18.52], [2.923, 10.632, 20.081], [10.332, 4.941, 13.141], [6.44, 2.153, 16.002], [9.571, 5.961, 12.65], [8.664, 5.938, 16.066]]}, "run_times": ["melt and quench of 2 cells with the learned potential PET-MAD, 64 runs (170 atoms): 2,168 to 5,358 s each on 4 vCPUs (AMD EPYC, Intel Xeon).", "r²SCAN relaxation, 128 runs (170 atoms): 112 to 1,341 s each on 16 vCPUs (AMD EPYC, Intel Xeon).", "HSE06 single point, 4 runs (170 atoms): 652 to 922 s each on 16 vCPUs (AMD EPYC, Intel Xeon)."]}